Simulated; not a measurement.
{"series": "Core levels after a step on α-cristobalite SiO₂(101) with 4.9 single silanols per nm²: first HfCl₄ binds at O–H and loses Cl as HCl; then H₂O replaces the grafted group's Cl with OH, releasing HCl (three times); and in this step ZrL₄ binds at the grafted group's O–H and loses L as HL", "what_changes": "the ligand L", "about": "These values are gathered from the members' own records, and the series may have further members that aren't given here. A pair of members is compared in the methods that have both. The methods disagree on it if two put it in opposite orders, each by more than any stated margin, and it's otherwise too close to tell if one is within that margin. Signs are counted likewise. A percentage is null where the mean size is within the margin. Agreement between methods doesn't show that they're right.", "quantities": [{"quantity": "Hf 4f7/2 binding energy from the clean face's vacuum level, in eV", "methods_and_checks": ["Plane-wave PAW DFT in VASP 6.6.1, as the difference of total energies with and without a core hole, corrected on a surface for the hole's periodic images. Each functional takes the same structure, which r²SCAN+rVV10 in our DFT code relaxed, mostly from a learned potential's proposal. Each element's binding energies are tied to one measured line, so the functionals' agreement on their size shows little, and it's their changes between members that test them. The runs have a frozen core, and on our test molecules r²SCAN's 2p shifts of Al, Si, P and S were on average 6 to 7% larger than all-electron PySCF's, by up to 0.6 eV, and some metals' were off by as large a share or more. A small shift whose initial- and final-state parts nearly cancel can be off by a larger one. A member with unlike atoms of an element gives the sort that its note names. Unless the quantity names an element, that atom can be of another element from one member to the next, as the one that binds comes first. Outside metals each face has its own zero, its vacuum level, so a change of binding energy between faces includes that of their potentials, and spectra wouldn't show it as it stands. Members can differ in their site and coverage, and their own records have the known errors."], "members": [{"member": "Cl", "note": "4f7/2 of Hf in Cl3H3HfO3Zr, bonded to 3 O, and to 2 O of the surface; its sort is unchecked against measurements", "r²SCAN": 23.08, "HSE06": 23.1, "PBEsol": 22.67}, {"member": "NMe₂", "note": "4f7/2 of Hf in C6H21HfN3O3Zr, bonded to 3 O, and to 2 O of the surface; its own record has a doubt; its sort is unchecked against measurements. Its energy was slow to settle, probably as electrons drifted into a level that the hole pulls down, so every functional's value may include some or all of that transfer.", "r²SCAN": 22.28, "HSE06": 22.33, "PBEsol": 21.89}], "agreement": {"margin": 0.1, "all methods": {"on_each_member's_sign": {"agree": 2, "disagree": 0}, "on_each_pair's_order": {"agree": 1, "disagree": 0}}, "HSE06 against r²SCAN": {"on_each_member's_sign": {"agree": 2, "disagree": 0}, "on_each_pair's_order": {"agree": 1, "disagree": 0}, "mean_difference": 0.035, "mean_absolute_difference_as_percent_of_the_mean_size": 0.2, "mean_absolute_difference_in_changes_between_members_as_percent_of_their_mean_size": 3.7}, "PBEsol against r²SCAN": {"on_each_member's_sign": {"agree": 2, "disagree": 0}, "on_each_pair's_order": {"agree": 1, "disagree": 0}, "mean_difference": -0.4, "mean_absolute_difference_as_percent_of_the_mean_size": 1.8, "mean_absolute_difference_in_changes_between_members_as_percent_of_their_mean_size": 2.5}}}, {"quantity": "Zr 3d5/2 binding energy from the clean face's vacuum level, in eV", "methods_and_checks": ["Plane-wave PAW DFT in VASP 6.6.1, as the difference of total energies with and without a core hole, corrected on a surface for the hole's periodic images. Each functional takes the same structure, which r²SCAN+rVV10 in our DFT code relaxed, mostly from a learned potential's proposal. Each element's binding energies are tied to one measured line, so the functionals' agreement on their size shows little, and it's their changes between members that test them. The runs have a frozen core, and on our test molecules r²SCAN's 2p shifts of Al, Si, P and S were on average 6 to 7% larger than all-electron PySCF's, by up to 0.6 eV, and some metals' were off by as large a share or more. A small shift whose initial- and final-state parts nearly cancel can be off by a larger one. A member with unlike atoms of an element gives the sort that its note names. Unless the quantity names an element, that atom can be of another element from one member to the next, as the one that binds comes first. Outside metals each face has its own zero, its vacuum level, so a change of binding energy between faces includes that of their potentials, and spectra wouldn't show it as it stands. Members can differ in their site and coverage, and their own records have the known errors."], "members": [{"member": "Cl", "note": "3d5/2 of Zr in Cl3H3HfO3Zr, bonded to 2 O and 3 Cl; its sort is unchecked against measurements", "r²SCAN": 188.75, "HSE06": 188.8, "PBEsol": 188.29}, {"member": "NMe₂", "note": "3d5/2 of Zr in C6H21HfN3O3Zr, bonded to 3 N and 2 O, and to O of the surface; its sort is unchecked against measurements", "r²SCAN": 185.63, "HSE06": 185.64, "PBEsol": 185.28}], "agreement": {"margin": 0.1, "all methods": {"on_each_member's_sign": {"agree": 2, "disagree": 0}, "on_each_pair's_order": {"agree": 1, "disagree": 0}}, "HSE06 against r²SCAN": {"on_each_member's_sign": {"agree": 2, "disagree": 0}, "on_each_pair's_order": {"agree": 1, "disagree": 0}, "mean_difference": 0.03, "mean_absolute_difference_as_percent_of_the_mean_size": 0.0, "mean_absolute_difference_in_changes_between_members_as_percent_of_their_mean_size": 1.3}, "PBEsol against r²SCAN": {"on_each_member's_sign": {"agree": 2, "disagree": 0}, "on_each_pair's_order": {"agree": 1, "disagree": 0}, "mean_difference": -0.405, "mean_absolute_difference_as_percent_of_the_mean_size": 0.2, "mean_absolute_difference_in_changes_between_members_as_percent_of_their_mean_size": 3.5}}}, {"quantity": "O 1s binding energy from the clean face's vacuum level, in eV", "methods_and_checks": ["Plane-wave PAW DFT in VASP 6.6.1, as the difference of total energies with and without a core hole, corrected on a surface for the hole's periodic images. Each functional takes the same structure, which r²SCAN+rVV10 in our DFT code relaxed, mostly from a learned potential's proposal. Each element's binding energies are tied to one measured line, so the functionals' agreement on their size shows little, and it's their changes between members that test them. The runs have a frozen core, and on our test molecules r²SCAN's 2p shifts of Al, Si, P and S were on average 6 to 7% larger than all-electron PySCF's, by up to 0.6 eV, and some metals' were off by as large a share or more. A small shift whose initial- and final-state parts nearly cancel can be off by a larger one. A member with unlike atoms of an element gives the sort that its note names. Unless the quantity names an element, that atom can be of another element from one member to the next, as the one that binds comes first. Outside metals each face has its own zero, its vacuum level, so a change of binding energy between faces includes that of their potentials, and spectra wouldn't show it as it stands. Members can differ in their site and coverage, and their own records have the known errors."], "members": [{"member": "Cl", "note": "1s of O in Cl3H3HfO3Zr, bonded to H, Zr and Hf; its sort is unchecked against measurements", "r²SCAN": 538.03, "HSE06": 538.07, "PBEsol": 537.98}, {"member": "NMe₂", "note": "1s of O in C6H21HfN3O3Zr, bonded to H, Hf and Zr; its sort is unchecked against measurements", "r²SCAN": 537.21, "HSE06": 537.23, "PBEsol": 537.17}], "agreement": {"margin": 0.1, "all methods": {"on_each_member's_sign": {"agree": 2, "disagree": 0}, "on_each_pair's_order": {"agree": 1, "disagree": 0}}, "HSE06 against r²SCAN": {"on_each_member's_sign": {"agree": 2, "disagree": 0}, "on_each_pair's_order": {"agree": 1, "disagree": 0}, "mean_difference": 0.03, "mean_absolute_difference_as_percent_of_the_mean_size": 0.0, "mean_absolute_difference_in_changes_between_members_as_percent_of_their_mean_size": 2.4}, "PBEsol against r²SCAN": {"on_each_member's_sign": {"agree": 2, "disagree": 0}, "on_each_pair's_order": {"agree": 1, "disagree": 0}, "mean_difference": -0.045, "mean_absolute_difference_as_percent_of_the_mean_size": 0.0, "mean_absolute_difference_in_changes_between_members_as_percent_of_their_mean_size": 1.2}}}, {"quantity": "shift from the substrate's own line, of a surface atom that the species has changed, in eV", "methods_and_checks": ["Plane-wave PAW DFT in VASP 6.6.1, as the difference of total energies with and without a core hole, corrected on a surface for the hole's periodic images. Each functional takes the same structure, which r²SCAN+rVV10 in our DFT code relaxed, mostly from a learned potential's proposal. Each element's binding energies are tied to one measured line, so the functionals' agreement on their size shows little, and it's their changes between members that test them. The runs have a frozen core, and on our test molecules r²SCAN's 2p shifts of Al, Si, P and S were on average 6 to 7% larger than all-electron PySCF's, by up to 0.6 eV, and some metals' were off by as large a share or more. A small shift whose initial- and final-state parts nearly cancel can be off by a larger one. A member with unlike atoms of an element gives the sort that its note names. Unless the quantity names an element, that atom can be of another element from one member to the next, as the one that binds comes first. Outside metals each face has its own zero, its vacuum level, so a change of binding energy between faces includes that of their potentials, and spectra wouldn't show it as it stands. Members can differ in their site and coverage, and their own records have the known errors."], "members": [{"member": "Cl", "note": "1s of surface O bonded to Si, and to Hf of the species; the mean of 1 at -0.92 and 1 at -0.58 in r²SCAN; its sort is unchecked against measurements", "r²SCAN": -0.75, "HSE06": -0.72, "PBEsol": -0.7}, {"member": "NMe₂", "note": "1s of surface O bonded to Si, and to Hf of the species; the mean of 1 at -1.47 and 1 at -1.17 in r²SCAN; its sort is unchecked against measurements", "r²SCAN": -1.32, "HSE06": -1.31, "PBEsol": -1.27}], "agreement": {"margin": 0.1, "all methods": {"on_each_member's_sign": {"agree": 2, "disagree": 0}, "on_each_pair's_order": {"agree": 1, "disagree": 0}}, "HSE06 against r²SCAN": {"on_each_member's_sign": {"agree": 2, "disagree": 0}, "on_each_pair's_order": {"agree": 1, "disagree": 0}, "mean_difference": 0.02, "mean_absolute_difference_as_percent_of_the_mean_size": 1.9, "mean_absolute_difference_in_changes_between_members_as_percent_of_their_mean_size": 3.5}, "PBEsol against r²SCAN": {"on_each_member's_sign": {"agree": 2, "disagree": 0}, "on_each_pair's_order": {"agree": 1, "disagree": 0}, "mean_difference": 0.05, "mean_absolute_difference_as_percent_of_the_mean_size": 4.8, "mean_absolute_difference_in_changes_between_members_as_percent_of_their_mean_size": 0.0}}}]}